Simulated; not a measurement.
{"formula": "GdO(OH)", "space_group": "P2_1/m", "property": "orbital make-up of the electronic states", "method": {"name": "r²SCAN, with Löwdin's projections of the states", "program": "our DFT code", "known_error": "In our tests on 61 crystals, our DFT code and VASP agreed within 0.05 eV on a centre and 1 point on a share nine times in ten, but another choice of orbitals often changes a share by 10 to 60% of itself, and typically moves a centre by 0.1 eV, or by 0.3 for an early metal's d and 0.7 for a metal's p."}, "notes": ["Our DFT code projects the states on free atoms' orbitals, made orthogonal by Löwdin's method, and our own script averages over energy, so counts and shares are approximate.", "A shell's centre is the mean energy of the middle 80% of its filled states, over all its element's atoms, and its marks are the means around their 10% and 90% points. Its count includes its share of the bonds, so a formally empty shell has one too.", "What a shell has below the lowest energy that is counted, as in the 2s bands of N, O and F, is left out, so its count can be short.", "r²SCAN puts Gd's filled 4f states about 3 eV too high, and its empty ones too low.", "Energies are from the valence-band top, and states are counted down to −12 eV. A shell may have gaps between its marks, so its centre is a mean and needn't be a level. Weight in a distant band can pull a mark far out, and the centre too.", "The shares of the highest filled and the lowest empty state are means over any states that are degenerate with them. Those within 0.3 eV can differ, since a flatter band nearby can outweigh that state.", "The d shell of Gd is wide enough to take in part of the neighbours' states, so its weight in the filled states can be too high.", "These states are calculated without spin–orbit coupling, which would split Gd 4f.", "The remaining notes are on the crystal's structure and ground state.", "The gap in r²SCAN is typically 20 to 30% too narrow, by our tests.", "r²SCAN can choose the wrong magnetic order, or give one to a crystal that really has none."], "caution": "Some of these results are doubtful; see the notes after them.", "structure": {"cell": {"a": 4.343, "b": 3.711, "c": 6.082, "beta": 108.72}, "sites": [["Gd", "2e", 0.1672, 0.25, 0.3099], ["O", "2e", 0.7357, 0.25, 0.4528], ["O", "2e", 0.7469, 0.25, 0.9385], ["H", "2e", 0.5199, 0.25, 0.9244]], "relaxed_in": "r²SCAN", "starting_structure": "a calculated one from the Materials Project"}, "values": {"filled_shells": {"Gd 5d": {"electrons_per_atom": 1.2, "centre_eV": -2.25, "lower_mark_eV": -4.5, "upper_mark_eV": -1.0}, "Gd 4f": {"electrons_per_atom": 7.1, "centre_eV": -2.06, "lower_mark_eV": -2.5, "upper_mark_eV": -1.3}, "O 2p": {"electrons_per_atom": 4.9, "centre_eV": -2.09, "lower_mark_eV": -5.1, "upper_mark_eV": -0.5}, "H 1s": {"electrons_per_atom": 0.3, "centre_eV": -5.8, "lower_mark_eV": -6.3, "upper_mark_eV": -4.6}}, "shares_within_0.3_eV_of_the_valence_band_top_percent": {"O 2p": 84, "Gd 4f": 10, "Gd 5d": 3, "the rest": 3}, "shares_within_0.3_eV_of_the_conduction_band_bottom_percent": {"Gd 4f": 36, "H 1s": 10, "Gd 5d": 5, "O 2p": 5, "the rest": 44}, "shares_of_the_highest_filled_state_percent": {"O 2p": 86, "Gd 4f": 8, "Gd 5d": 3, "the rest": 3}, "shares_of_the_lowest_empty_state_percent": {"Gd 4f": 20, "H 1s": 13, "O 2p": 3, "Gd 5d": 1, "the rest": 62}}, "ground_state": {"method": "r²SCAN", "program": "our DFT code", "energy_above_hull_meV_per_atom": 0, "magnetic_order": "antiferromagnetic"}, "notes_on_the_results": {"notes": ["The rest of the states lies in shells that aren't named, such as most elements' outer s, or in no orbital, as between the atoms. At the conduction-band bottom it is so large that the named shells are a poor description. Most metals' empty p shells aren't projected on, so their neighbours' counts and shares take in part of that weight."]}, "run_times": {"this_property": ["Our DFT code, r²SCAN single point with density of states (8 atoms, 210 k-points, 2,100-point k-mesh for the density of states, spin-polarised): 45 s on 16 vCPUs (AMD EPYC)."]}}